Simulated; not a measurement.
{"material": "amorphous SiO₂/largely crystalline HfO₂ with an oxide layer of 75% Ba and 25% Ag", "family": "dipole layers between amorphous silica and largely crystalline hafnia", "design": {"dopant": "Ba", "codopant": "Ag", "share": 25}, "added_cations_1e14_per_cm2": {"Ag": 1.81, "Ba": 5.44}, "method": "Learned potentials made this structure. NEP89 quenched the two films, and PET-MAD relaxed them, and then, with every mass set to 25 u, melted the middle of the stack at 5000 K, held it at 3200 K for 4.5 ps, cooled it to 1400 K in 9 ps and then to 100 K, and relaxed it. r²SCAN at 500 eV (PAW, Γ point, dipole correction) then relaxed it for up to 12 steps, towards 0.12 eV/Å. Atoms tagged 0 stayed where the potentials put them, and those tagged 2 moved as one body. The undoped stacks' and crystalline oxides' values were calculated beforehand in the DFT code, with the same PAW files. A threshold shift is the vacuum step of a blank, which is the same stack with a layer of HfO₂, less this stack's.", "check_against_measurements": "This method missed its check: for six elements, differences between mean shifts were 0.32 V off, where 0.25 was allowed and predicting no change gives 0.44. That supports a large change's direction, and not its size. The other quantities are unchecked. No measured shift was compared for Ag. No measured shift was compared for Ba.", "limits": "There is no silicon channel, gate metal or fixed charge, and the layer was put at the interface by hand. The potentials have no explicit long-range electrostatics. PET-MAD's energies favour large dipoles more than r²SCAN's do, so it probably exaggerates differences between layers. The slab's free faces can set its gap. The melt's height is fixed by an assumed volume for each oxide, which the added thickness mostly repeats.", "note": "This is one small glass. Its step scatters from glass to glass by 0.6 to 1.2 V, depending on the layer, so only the mean of many is a prediction. A state's shares are as the DFT code divides it among the atoms, and another division would give other shares.", "zero_of_the_shifts": "The blank only adds HfO₂ to HfO₂, which should shift nothing, yet its vacuum step lies 0.26 ± 0.05 V from that of the stack with no layer, for an unknown cause. So the zero of these shifts is unsure by about that much, and those from the blank were mostly more negative than the measured ones.", "threshold_shift_of_all_cells_V": {"mean": -1.365, "standard_error": 0.095, "cells": 126, "mean_from_the_stack_with_no_layer": -1.102}, "r2SCAN": {"vacuum_step_hafnia_less_silica_eV": -1.313, "slab_gap_eV": 3.078, "highest_filled_state_shares": {"Si": 0.0, "O": 0.48, "Hf": 0.04, "Ba": 0.01, "Ag": 0.47}, "lowest_empty_state_shares": {"Si": 0.01, "O": 0.45, "Hf": 0.11, "Ba": 0.03, "Ag": 0.4}, "threshold_shift_V": -0.465, "largest_force_left_eV_per_angstrom": 0.083, "dopants": {"Ag": {"effective_coordination_number": 2.63, "oxygen_bond_angstrom": 2.2, "share_of_its_oxygens_on_Si": 0.2, "share_of_its_oxygens_on_Hf": 0.8}, "Ba": {"effective_coordination_number": 5.57, "oxygen_bond_angstrom": 2.715, "share_of_its_oxygens_on_Si": 0.67, "share_of_its_oxygens_on_Hf": 0.42}}, "Si_O_Si_bridges": 43, "oxygens_on_one_Si": 10, "O_O_bonds": 0}, "structure_from_the_learned_potentials": {"cell_angstrom": [10.5, 10.5, 29.0], "elements": "Si O O Si O O O O O O O O O O Si O O O O Si O Si O Si O O O Si O O Si O Si Si O O O O O Si O O Si Si Si Si Si O O O O O O Si Si O O O Si Si Si Si O O O O O O Si Si O O O O O Hf O O Hf Hf O O O Hf Hf O Hf O Hf O O Hf O O O O O O O O O O Hf Hf O Hf O Hf Hf Hf O O Hf O O O O O O O O Hf O O O O O O Hf O O Hf O Hf Hf O Hf O Hf Hf Hf O O O Ba Ba O O Ba Ba O Ba Ba Ag Ag O O O O", "tags": "011000001100101101111111010100100110011011101011111001101100001100000110122221121212221222111222221221211121111121112211121121211222111122212122111111111111111", "positions_angstrom": [[5.218, 5.362, 7.821], [0.846, 5.725, 12.699], [8.398, 3.595, 9.325], [4.324, 3.213, 5.932], [1.137, 1.319, 5.748], [6.629, 0.207, 5.951], [0.399, 10.289, 7.902], [4.559, 6.758, 7.262], [0.399, 4.404, 9.403], [1.267, 3.014, 15.032], [2.836, 3.386, 5.29], [2.194, 7.564, 6.478], [0.97, 8.798, 9.911], [7.838, 1.337, 8.068], [1.034, 2.968, 9.05], [8.939, 6.106, 9.973], [4.456, 1.588, 6.061], [8.953, 9.273, 9.425], [5.758, 7.06, 11.531], [7.162, 3.661, 14.361], [5.089, 5.541, 9.445], [4.279, 9.944, 9.21], [3.267, 0.605, 9.63], [4.657, 3.185, 12.72], [0.028, 6.51, 5.33], [7.399, 9.154, 11.577], [10.154, 7.907, 7.483], [0.976, 9.423, 11.407], [5.563, 3.87, 5.056], [4.366, 4.037, 7.355], [2.835, 1.377, 10.935], [4.326, 9.26, 6.11], [7.028, 4.199, 5.758], [9.365, 4.96, 9.007], [9.934, 9.815, 11.788], [3.38, 8.829, 8.474], [7.637, 2.713, 5.966], [5.039, 9.373, 10.494], [3.406, 3.579, 13.676], [1.472, 2.885, 6.027], [1.629, 8.3, 12.354], [1.812, 0.339, 11.724], [5.797, 8.723, 11.789], [0.607, 7.782, 6.16], [2.127, 6.698, 12.648], [0.201, 0.11, 6.281], [8.59, 9.97, 10.847], [5.055, 4.451, 11.782], [8.62, 3.567, 13.674], [6.648, 5.171, 14.33], [3.643, 3.687, 16.239], [1.792, 2.91, 7.618], [9.182, 0.542, 5.97], [4.741, 5.86, 11.024], [8.67, 1.999, 9.276], [9.522, 5.233, 7.379], [8.304, 1.074, 10.597], [1.987, 2.652, 10.359], [10.381, 8.952, 8.715], [7.81, 1.194, 6.466], [5.103, 0.162, 6.502], [3.623, 8.076, 7.049], [10.301, 1.908, 9.165], [7.14, 2.982, 15.898], [5.194, 0.178, 8.11], [0.514, 9.245, 5.446], [6.644, 5.122, 7.053], [0.252, 3.848, 5.554], [9.777, 5.136, 5.792], [2.914, 2.793, 15.095], [4.06, 1.928, 11.821], [8.309, 4.967, 5.07], [0.056, 1.724, 19.708], [5.479, 8.515, 22.119], [5.48, 5.796, 21.935], [1.982, 7.051, 23.516], [1.981, 5.797, 21.935], [2.742, 6.832, 14.138], [7.006, 8.634, 18.62], [5.477, 1.795, 23.508], [7.166, 9.906, 20.295], [3.727, 0.502, 23.873], [3.804, 10.05, 20.21], [7.228, 9.633, 22.405], [0.229, 4.388, 22.422], [1.976, 3.27, 22.126], [3.741, 8.945, 18.354], [7.225, 2.943, 23.942], [8.976, 1.795, 23.51], [8.978, 3.274, 22.129], [8.772, 4.378, 18.062], [3.606, 3.482, 18.29], [3.732, 2.106, 20.042], [7.228, 8.197, 23.938], [1.972, 0.547, 21.921], [8.982, 5.802, 21.941], [8.975, 0.548, 21.922], [1.98, 8.517, 22.118], [9.333, 7.452, 14.595], [0.226, 2.942, 23.944], [5.477, 0.544, 21.92], [7.533, 6.915, 19.549], [3.728, 4.385, 22.415], [1.986, 1.005, 19.745], [0.252, 4.576, 20.341], [5.658, 5.814, 19.8], [3.73, 8.199, 23.937], [1.792, 5.82, 19.734], [7.014, 3.309, 17.854], [8.987, 5.45, 19.744], [2.314, 7.676, 19.157], [3.753, 4.902, 20.127], [5.479, 7.049, 23.517], [0.383, 8.39, 16.653], [5.613, 4.801, 18.062], [1.98, 10.093, 18.26], [7.225, 0.501, 23.877], [3.732, 5.754, 23.89], [5.534, 10.077, 18.228], [8.768, 0.06, 15.243], [2.079, 2.267, 18.148], [3.729, 9.634, 22.401], [7.175, 4.473, 20.286], [2.157, 5.022, 18.02], [7.23, 5.754, 23.895], [7.199, 8.291, 16.674], [8.98, 8.52, 22.127], [0.233, 9.76, 20.319], [9.011, 0.548, 19.819], [5.479, 3.27, 22.123], [0.237, 5.755, 23.898], [1.975, 1.795, 23.509], [10.408, 6.802, 19.159], [5.423, 0.933, 19.746], [9.01, 8.78, 15.932], [3.876, 8.673, 16.448], [0.23, 9.636, 22.403], [0.224, 0.501, 23.878], [8.982, 7.052, 23.523], [0.515, 8.658, 18.629], [7.228, 4.388, 22.42], [5.163, 7.546, 18.914], [3.726, 2.943, 23.938], [0.233, 8.198, 23.937], [4.894, 6.352, 15.62], [5.854, 0.28, 15.277], [5.279, 2.219, 18.094], [8.997, 9.51, 18.345], [8.392, 6.345, 12.5], [2.216, 9.504, 14.822], [3.227, 6.316, 11.446], [0.71, 5.787, 15.584], [0.303, 3.284, 12.497], [0.102, 3.165, 17.792], [10.163, 1.6, 15.347], [7.515, 1.774, 19.176], [3.39, 1.265, 15.046], [5.985, 2.704, 13.547], [5.296, 9.13, 13.225]]}, "structure_after_r2SCAN": {"cell_angstrom": [10.5, 10.5, 29.0], "elements": "Si O O Si O O O O O O O O O O Si O O O O Si O Si O Si O O O Si O O Si O Si Si O O O O O Si O O Si Si Si Si Si O O O O O O Si Si O O O Si Si Si Si O O O O O O Si Si O O O O O Hf O O Hf Hf O O O Hf Hf O Hf O Hf O O Hf O O O O O O O O O O Hf Hf O Hf O Hf Hf Hf O O Hf O O O O O O O O Hf O O O O O O Hf O O Hf O Hf Hf O Hf O Hf Hf Hf O O O Ba Ba O O Ba Ba O Ba Ba Ag Ag O O O O", "tags": "011000001100101101111111010100100110011011101011111001101100001100000110122221121212221222111222221221211121111121112211121121211222111122212122111111111111111", "positions_angstrom": [[5.218, 5.362, 7.821], [0.836, 5.879, 12.608], [8.4, 3.621, 9.312], [4.324, 3.213, 5.932], [1.137, 1.319, 5.748], [6.629, 0.207, 5.951], [0.399, 10.289, 7.902], [4.559, 6.758, 7.262], [0.395, 4.427, 9.397], [1.245, 3.21, 14.9], [2.836, 3.386, 5.29], [2.194, 7.564, 6.478], [0.976, 8.806, 9.895], [7.838, 1.337, 8.068], [1.026, 2.992, 9.035], [8.954, 6.163, 9.909], [4.456, 1.588, 6.061], [8.955, 9.293, 9.42], [5.762, 7.137, 11.472], [7.168, 3.808, 14.171], [5.113, 5.588, 9.419], [4.25, 9.971, 9.195], [3.211, 0.631, 9.555], [4.636, 3.258, 12.592], [0.028, 6.51, 5.33], [7.38, 9.226, 11.558], [10.154, 7.907, 7.483], [0.981, 9.488, 11.362], [5.563, 3.87, 5.056], [4.366, 4.037, 7.355], [2.845, 1.424, 10.869], [4.326, 9.26, 6.11], [7.028, 4.199, 5.758], [9.364, 4.978, 8.992], [9.941, 9.849, 11.761], [3.38, 8.829, 8.474], [7.637, 2.713, 5.966], [4.99, 9.462, 10.515], [3.312, 3.676, 13.428], [1.472, 2.885, 6.027], [1.688, 8.404, 12.301], [1.81, 0.411, 11.672], [5.784, 8.786, 11.769], [0.607, 7.782, 6.16], [2.151, 6.8, 12.575], [0.201, 0.11, 6.281], [8.589, 10.011, 10.831], [5.072, 4.521, 11.685], [8.589, 3.69, 13.423], [6.673, 5.321, 14.149], [3.666, 3.96, 15.969], [1.792, 2.91, 7.618], [9.182, 0.542, 5.97], [4.748, 5.938, 10.973], [8.667, 2.024, 9.266], [9.522, 5.233, 7.379], [8.303, 1.109, 10.587], [2.007, 2.71, 10.321], [10.381, 8.952, 8.715], [7.81, 1.194, 6.466], [5.103, 0.162, 6.502], [3.623, 8.076, 7.049], [10.3, 1.928, 9.15], [7.241, 3.171, 15.71], [5.194, 0.178, 8.11], [0.514, 9.245, 5.446], [6.644, 5.122, 7.053], [0.252, 3.848, 5.554], [9.777, 5.136, 5.792], [2.891, 3.0, 14.916], [4.114, 1.955, 11.708], [8.309, 4.967, 5.07], [0.114, 2.07, 19.429], [5.549, 8.885, 21.808], [5.55, 6.166, 21.624], [2.053, 7.42, 23.205], [2.052, 6.167, 21.624], [2.767, 6.927, 14.055], [7.06, 8.972, 18.348], [5.547, 2.165, 23.197], [7.238, 10.26, 19.998], [3.798, 0.872, 23.562], [3.864, 10.405, 19.916], [7.298, 10.003, 22.094], [0.3, 4.758, 22.111], [2.047, 3.64, 21.815], [3.803, 9.284, 18.092], [7.296, 3.312, 23.631], [9.046, 2.165, 23.199], [9.049, 3.643, 21.818], [8.836, 4.772, 17.729], [3.657, 3.818, 18.01], [3.785, 2.446, 19.751], [7.298, 8.567, 23.627], [2.043, 0.917, 21.61], [9.053, 6.171, 21.63], [9.046, 0.918, 21.61], [2.051, 8.887, 21.807], [9.308, 7.631, 14.407], [0.297, 3.312, 23.633], [5.548, 0.914, 21.609], [7.593, 7.259, 19.265], [3.799, 4.755, 22.104], [2.046, 1.337, 19.441], [0.313, 4.937, 20.034], [5.721, 6.157, 19.491], [3.801, 8.569, 23.626], [1.857, 6.175, 19.436], [7.084, 3.659, 17.62], [9.059, 5.809, 19.429], [2.363, 8.028, 18.864], [3.819, 5.25, 19.836], [5.55, 7.419, 23.206], [0.429, 8.702, 16.35], [5.672, 5.156, 17.758], [2.044, 10.431, 17.942], [7.296, 0.87, 23.566], [3.802, 6.124, 23.578], [5.6, 10.427, 17.945], [8.746, 0.278, 14.88], [2.129, 2.604, 17.865], [3.8, 10.003, 22.09], [7.246, 4.811, 19.961], [2.223, 5.363, 17.74], [7.3, 6.124, 23.584], [7.219, 8.583, 16.418], [9.05, 8.89, 21.816], [0.3, 10.108, 20.006], [9.08, 0.886, 19.518], [5.55, 3.639, 21.812], [0.307, 6.124, 23.587], [2.046, 2.165, 23.198], [10.472, 7.144, 18.824], [5.492, 1.289, 19.454], [9.032, 9.036, 15.655], [3.975, 8.992, 16.202], [0.301, 10.005, 22.092], [0.294, 0.87, 23.567], [9.052, 7.422, 23.212], [0.576, 9.005, 18.31], [7.299, 4.757, 22.109], [5.222, 7.905, 18.672], [3.797, 3.313, 23.627], [0.304, 8.568, 23.626], [5.006, 6.704, 15.37], [5.875, 0.502, 15.135], [5.352, 2.578, 17.836], [9.05, 9.852, 18.036], [8.395, 6.441, 12.379], [2.266, 9.737, 14.62], [3.236, 6.401, 11.371], [0.688, 5.994, 15.452], [0.323, 3.46, 12.369], [0.092, 3.415, 17.481], [10.137, 1.792, 15.124], [7.589, 2.13, 18.92], [3.397, 1.484, 14.902], [5.948, 2.828, 13.459], [5.272, 9.143, 13.215]]}, "run_times": ["melt and quench of 2 cells with the learned potential PET-MAD, 64 runs (159 atoms): 2,078 to 5,082 s each on 4 vCPUs (AMD EPYC, Intel Xeon).", "r²SCAN relaxation, 126 runs (159 atoms): 127 to 819 s each on 16 vCPUs (AMD EPYC, Intel Xeon).", "HSE06 single point, 4 runs (159 atoms): 568 to 1,014 s each on 16 vCPUs (AMD EPYC, Intel Xeon)."]}